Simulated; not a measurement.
{"formula": "Y3Mg3IrPdCu", "space_group": "P-6", "property": "optical response and colour of a metal", "method": {"name": "r²SCAN", "program": "dft", "known_error": "In our tests on 21 metals, its reflectance near 633 nm missed the measured one by 4 percentage points in the median, but by 19 to 28 in copper, TiN and AuAl₂, and in an earlier test by 38 in VN."}, "notes": ["The spectrum is that of independent particles, without local fields or spin–orbit coupling. The free electrons' damping isn't calculated, but taken as 0.1 eV. The transitions between bands are smeared by 0.1 eV, and their lifetimes, which would smooth peaks and dips, are left out.", "A reflectance is a flat surface's at normal incidence, and the colour is that of its mirror reflection in daylight. They and ε are means over polarisations. The film is free-standing and has that mean ε, and the sunlight is AM1.5G. The sphere is far smaller than the wavelength, and a value for a range is a mean over photon energy.", "The lowest plasmon is taken as the first energy at which ε₁ rises through zero with an ε₂ under 2, or under 5 if that zero is sharp. The strongest peak of energy loss can lie far higher. Over 8 eV ε₁ often grazes zero, so the plasmon can be many eV wide, and another zero could have counted. Its energy hasn't been tested against measurement."], "structure": {"cell": {"a": 7.451, "c": 3.95}, "sites": [["Y", "3j", 0.0747, 0.3193, 0], ["Mg", "3k", 0.4224, 0.3335, 0.5], ["Ir", "1b", 0, 0, 0.5], ["Pd", "1d", "1/3", "2/3", 0.5], ["Cu", "1e", "2/3", "1/3", 0]], "relaxed_in": "r²SCAN", "starting_structure": "a calculated one from the Open Quantum Materials Database"}, "values": {"unscreened_plasma_energy_of_free_electrons_eV": 3.23, "least_unscreened_plasma_energy_over_polarisations_eV": 2.58, "polarisation_of_plasmon_and_onset": "along c", "lowest_plasmon_eV": 12.26, "interband_onset_eV": null, "reflectance_percent": {"450 nm": 54, "550 nm": 58, "633 nm": 59, "650 nm": 60}, "permittivity_at_633_nm": {"ε1": -6.2, "ε2": 17}, "interband_ε2": {"0.5 eV": 93, "0.75 eV": 60, "1 eV": 42, "1.25 eV": 25, "1.5 eV": 21, "2 eV": 17, "3 eV": 10, "5 eV": 4.3}, "plasmonic_quality_−ε1/ε2_at_633_nm": 0.37, "colour_CIELAB": {"L*": 81, "a*": 1, "b*": 4, "C*": 4}, "sunlight_absorbed_by_an_opaque_piece_percent": 36, "daylight_through_a_10_nm_film_percent": 29, "width_of_hyperbolic_range_eV": 0.0, "absorption_of_a_small_sphere_in_water_um2_per_um3": {"400 to 700 nm": 20, "700 to 1350 nm": 5.5}, "mean_interband_ε2_from_800_to_2500_nm": 43}, "ground_state": {"method": "r²SCAN", "program": "dft", "energy_above_hull_meV_per_atom": 0, "magnetic_order": "none"}, "notes_on_the_results": {"notes": ["The DFT code found the electrons' ground state again for the spectrum, with its own PAW datasets, at the structure that an earlier build had relaxed. The spectrum's ε₁ includes, at each photon energy, the part from the empty bands above those that are summed, and from the atoms' cores where their datasets allow that.", "The free electrons' plasma energy is 3.23 eV (2.6 across c and 4.2 along c). The plasmon is given for light polarised along c, where the crystal conducts best. With the transitions between bands, the lowest plasmon lies at 12.26 eV, where that polarisation's ε₁ rises through zero and ε₂, with the free electrons' part, is 0.77.", "For light polarised along c, the ε₂ of the transitions between bands is already over 1 at 0.3 eV, the lowest energy that is looked at, so no onset is given. A clear window, in which it stays under 1 just above the plasmon, is looked for only where the plasmon lies under 5 eV.", "At 633 nm, depending on the polarisation, it reflects 62% across c and 53% along c, a contrast of 9 points.", "The absorption of a small sphere of it in water has no strong, clear peak between 0.5 and 5 eV, but rises to 113 μm² per μm³ by 5 eV. The sphere's plasmon needs ε₁ near −3.5 and a small ε₂."]}, "run_times": {"this_property": ["r²SCAN single point with independent-particle optics (9 atoms, 396 k-points, 81 empty bands, k·p interpolation between the k-points): 1.9 min on 16 vCPUs (Intel Xeon)."]}}